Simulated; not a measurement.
{"formula": "AlN", "space_group": "F-43m", "property": "lattice thermal conductivity", "of": {"temperature_K": 600}, "method": {"name": "the phonons' Boltzmann equation with three-phonon, four-phonon and isotope scattering, and wave-like tunnelling between branches, on forces from r²SCAN", "program": "The DFT code, phono3py 4.13 and FourPhonon 1.3, with our own scripts for the force constants", "known_error": "In our test of r²SCAN near 300 K on 44 crystals that are bonded in three dimensions, it lay typically 13% above single crystals' measured values and 50% above polycrystals', and one in ten was off by a factor of 2."}, "notes": ["The conductivity is a mean over directions, for the perfect lattice as it is at 0 K, whether or not that survives to this temperature.", "The force constants were fitted to the forces in 76 randomly displaced supercells, with Born charges found by perturbation theory with r²SCAN.", "The strongest bonds set the cubic forces' share, which says little of a loosely held atom.", "The carriers' medians are weighted by the heat that each mode carries, and that of the free path needn't be the product of the other two. These medians follow whichever modes still carry the heat, so more scattering can raise them.", "Branches are counted from the lowest at each wavevector.", "The phonons' mesh has 9,261 wavevectors, and a listed mode's share of the heat is that of all its equivalent wavevectors together. The modes nearest Γ also stand for the longer waves that the mesh misses, so their shares, and those of the lowest frequencies, depend on the mesh.", "Tunnelling between branches is in the conductivity, and is left out of the shares of the heat and of the medians. Tunnelling isn't calculated again for any figure in grains, with one isotope or without four-phonon scattering.", "The grains' walls are taken to scatter every phonon.", "Wavevectors q are in the reciprocal axes of the conventional cell.", "The remaining notes are on the crystal's structure and ground state.", "The gap in r²SCAN is typically 20 to 30% too narrow, by our tests."], "caution": "The crystal's structure or ground state is in some doubt; see the notes after the results.", "values": {"conductivity_W_per_m_K": 120, "isotopically_pure_conductivity_W_per_m_K": 120, "conductivity_in_100_nm_grains_W_per_m_K": 73, "lattice_thermal_diffusivity_mm2_per_s": 36, "isochoric_heat_capacity_MJ_per_m3_K": 3.43, "heat_carriers": {"median_free_path_nm": 55, "median_speed_km_per_s": 6.3, "median_lifetime_ps": 7.7, "percent_of_heat_capacity_that_carries_half_the_heat": 7.4}, "frequency_below_which_heat_is_carried_cm-1": {"50%": 246, "90%": 440}, "percent_of_heat_by_frequency_cm-1": {"0 to 100": 14, "100 to 200": 23, "200 to 300": 33, "300 to 400": 17, "400 to 500": 8, "500 to 600": 4, "over 600": 2}, "percent_of_heat_by_branch": {"1": 34, "2": 35, "3": 28, "4": 0, "5": 0, "6": 2}, "modes_that_carry_the_most_heat": [{"branch": 3, "at": "q = (2/21, 0, 0)", "equivalent_wavevectors": 6, "frequency_cm-1": 72, "speed_km_per_s": 9.8, "lifetime_ps": 140, "percent_of_heat": 2.4}, {"branch": 3, "at": "q = (2/21, 2/21, 0)", "equivalent_wavevectors": 12, "frequency_cm-1": 116, "speed_km_per_s": 11, "lifetime_ps": 46, "percent_of_heat": 1.6}, {"branch": 3, "at": "q = (1/21, 1/21, 1/21)", "equivalent_wavevectors": 8, "frequency_cm-1": 77, "speed_km_per_s": 12, "lifetime_ps": 40, "percent_of_heat": 1.5}, {"branch": 1, "at": "q = (1/21, 1/21, 1/21)", "equivalent_wavevectors": 8, "frequency_cm-1": 37, "speed_km_per_s": 5.8, "lifetime_ps": 170, "percent_of_heat": 1.5}, {"branch": 2, "at": "q = (1/21, 1/21, 1/21)", "equivalent_wavevectors": 8, "frequency_cm-1": 37, "speed_km_per_s": 5.8, "lifetime_ps": 170, "percent_of_heat": 1.5}, {"branch": 3, "at": "q = (1/7, 1/21, 1/21)", "equivalent_wavevectors": 24, "frequency_cm-1": 133, "speed_km_per_s": 11, "lifetime_ps": 21, "percent_of_heat": 1.4}, {"branch": 1, "at": "q = (1/7, 1/21, 1/21)", "equivalent_wavevectors": 24, "frequency_cm-1": 75, "speed_km_per_s": 7.0, "lifetime_ps": 41, "percent_of_heat": 1.1}, {"branch": 2, "at": "q = (1/7, 1/21, 1/21)", "equivalent_wavevectors": 24, "frequency_cm-1": 84, "speed_km_per_s": 7.1, "lifetime_ps": 41, "percent_of_heat": 1.1}], "heat_capacity_weighted_anharmonic_linewidth_percent_of_frequency": 0.49, "cubic_forces_at_classical_thermal_displacements_percent_of_harmonic": 17, "four_phonon_percent_of_heat_carrying_phonons_scattering": 6, "tunnelling_percent_of_conductivity": 1}, "structure": {"cell": {"a": 4.37}, "sites": [["Al", "4a", 0, 0, 0], ["N", "4c", 0.25, 0.25, 0.25]], "relaxed_in": "r²SCAN", "starting_structure": "a calculated one from the Materials Cloud three-dimensional crystals database, as copied in the data set Massive Atomic Diversity"}, "ground_state": {"method": "r²SCAN", "program": "dft", "energy_above_hull_meV_per_atom": 24, "magnetic_order": "none"}, "notes_on_the_results": {"notes": ["The conductivity would be 8% higher without four-phonon scattering, and 10% lower in the relaxation-time approximation.", "Our own correction for the longest sound waves, which phono3py's mesh samples poorly, gives 4% of the conductivity.", "A separate calculation of its harmonic spectrum, by frozen waves, found no imaginary mode at its own wavevectors.", "The remaining notes are on the crystal's structure and ground state.", "The crystal lies 24 meV per atom above another structure of this formula, a measured one (COD 9008860) in space group P6_3mc."]}, "run_times": {"this_property": ["Drawing of randomly displaced supercells: 1 s on 4 vCPUs (Intel Xeon).", "r²SCAN single point, 78 runs: from 3 s (20 atoms, 12 k-points) to 9 s (32 atoms, 12 k-points) on 4 vCPUs (AMD EPYC), summing to 6.7 min.", "r²SCAN single point, 2 runs (30 atoms, 32 k-points): 6 s each on 16 vCPUs (AMD EPYC).", "r²SCAN DFPT permittivity and Born charges with their ground state (2 atoms, 432 k-points, 432-point k-mesh for the density and further k-points of its own for the field's response): 3 s on 4 vCPUs (AMD EPYC).", "phono3py and FourPhonon, phonon Boltzmann transport with three-phonon scattering and randomly sampled four-phonon processes, after a fit of force constants to given forces (2 atoms, 9,261 three-phonon q-points): 95 s on 16 vCPUs (AMD EPYC).", "Together these used 55 vCPU-minutes."]}}